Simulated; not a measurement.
{"formula": "Au4Zn8Ga", "space_group": "Pmm2", "property": "Bader charges", "method": {"name": "r²SCAN, with Bader's analysis of the density", "program": "our DFT code", "known_error": "In our tests on over 100 crystals, our DFT code's and VASP's mean charges of an element differed by 0.01 e in the median, and by about 0.3 e at most, in perchlorates, where our DFT code's match a calculation with all the electrons."}, "notes": ["Sites are numbered by element in the order of the structure's list, and are given only where an element's atoms differ by 0.05 e or more.", "A Bader charge is not an oxidation state: in a salt it's usually smaller, and in an alloy it also counts how the atoms share the space.", "Our own script averages the atoms' charges, and gives any maximum of the density on a bond between two like atoms of a non-metal or metalloid to those atoms.", "Electrons between the atoms, as in an electride, count as an atom's unless the density has a maximum there.", "The values leave out spin–orbit coupling."], "structure": {"cell": {"a": 2.749, "b": 4.273, "c": 18.427}, "sites": [["Au", "1a", 0, 0, 0], ["Au", "1b", 0, 0.5, 0.1807], ["Au", "1c", 0.5, 0, 0.4816], ["Au", "1d", 0.5, 0.5, 0.6745], ["Zn", "1a", 0, 0, 0.3425], ["Zn", "1a", 0, 0, 0.6023], ["Zn", "1b", 0, 0.5, 0.4396], ["Zn", "1b", 0, 0.5, 0.9004], ["Zn", "1c", 0.5, 0, 0.1425], ["Zn", "1c", 0.5, 0, 0.866], ["Zn", "1d", 0.5, 0.5, 0.0461], ["Zn", "1d", 0.5, 0.5, 0.307], ["Ga", "1a", 0, 0, 0.7446]], "relaxed_in": "r²SCAN", "starting_structure": "a calculated one from the Alexandria database"}, "values": {"mean_charges_e": {"Au": -0.64, "Zn": 0.29, "Ga": 0.29}, "charges_of_unlike_sites_e": {"Au1": -0.69, "Au2": -0.67, "Au3": -0.66, "Au4": -0.56, "Zn1": 0.1, "Zn2": 0.47, "Zn3": 0.38, "Zn4": 0.13, "Zn5": 0.48, "Zn6": 0.12, "Zn7": 0.46, "Zn8": 0.13}, "mean_basin_volumes_Å3": {"Au": 21.7, "Zn": 14.2, "Ga": 16.5}}, "ground_state": {"method": "r²SCAN", "program": "our DFT code", "energy_above_hull_meV_per_atom": 105, "magnetic_order": "none"}, "run_times": {"this_property": ["Our DFT code, r²SCAN single point with Bader charges (13 atoms, 416 k-points): 48 s on 16 vCPUs (Intel Xeon)."]}}